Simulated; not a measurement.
{"material": "amorphous Si₃N₄", "defect": "interstitial H", "method": "These results are calculated by density functional theory, in the hybrid HSE06 unless a key names another functional. The film is modelled by 6 periodic cells, with no surface, which were chosen from 32 for a low energy, a wide gap and few dangling bonds. First learned NEP potentials quenched them from the melt at about 20 K/ps and a chosen density, with springs against gas molecules, and the learned PET-MAD-S 1.6 annealed those. r²SCAN then aged each by keeping whichever of over 100 local disturbances lowered it, and r²SCAN+rVV10 relaxed it to zero stress. Plain r²SCAN then relaxed its atoms once more. Each site is a random hollow of a cell. The film only relaxes about the defect, and isn't melted or annealed with it, so an impurity that was there during growth may be bonded otherwise. The search can move the defect by a bond or more, and to another place at each charge. Our plane-wave PAW DFT code relaxed each charge at fixed volume and spin, first in r²SCAN (500 eV) from distorted starts and from the neighbouring charges' structures, and then in HSE06 (450 eV) from the best of those, at Γ. Spin–orbit coupling and zero-point motion are left out. Charged cells have Kumagai and Oba's correction, and vertical levels that of Gake et al., both in our own code, with the film's dielectric constants from perturbation theory in r²SCAN, at Γ in one to three of its cells.", "known_error": "In our tests, mostly on vacancies, H and main-group guests in oxides and nitrides, a site's thermodynamic level in HSE06 moved by 0.05 eV in VASP at the same structures (root mean square), by 0.2 in a cell four times as large, and by 0.2 with 60% more starts, which moved a mean of six sites by 0.1. Most hardly moved, and a few by 1 eV or more. Those starts moved HSE06's vertical levels by 0.4 eV, and formation energies in both HSE06 and r²SCAN by 0.2, apart from two sites in Si₃N₄. Where we compared them, HSE06's gaps of such cells lay from about 1.5 eV under measured ones (SiO₂ and AlN) to about 1 over (Nb₂O₅), so whether a level near an edge is in a real film's gap isn't settled.", "check_against_measurements": "We found no measured level of an identified defect in an amorphous nitride. In HSE06, eleven vertical levels in amorphous oxides were 0.9 eV from measured absorption, photoemission and detrapping energies (root mean square), which misses our bar of 0.6, though an absorption also has the attraction that these leave out. The error in a change was 1.2 eV, against 2.1 for predicting none. HSE06's thermodynamic levels in two silicate glasses failed against redox potentials in melts: under 80% of pairs were in order, and changes were worse than predicting none. A melt compensates each charge and these cells don't, and the errors follow the defect's charge, by about 1 eV for each unit.", "warnings": [], "definitions": "A level is the Fermi level at which two relaxed charges are equal in energy, whatever barrier lies between them. A vertical level keeps the atoms of its first charge, and has no attraction between electron and hole. Each method's edges are its own highest filled and lowest empty levels of the same cell with nothing added. They can be tail states, and they and the film's own traps can lie on the miscoordinated atoms that a fast quench leaves. U is the level at which a charge gains an electron less that at which it loses one. It is given only at sites where every carrier is on or beside the defect, so its mean needn't be the difference of the mean levels. A carrier counts as spread if under about half of it lies in a sphere of 15 atoms' volume. So small a cell can't hold a shallow, hydrogen-like state. A state with no unpaired electron is spin-restricted. Each method has its own state of each charge, which is the lowest that it found, except that one with a spread carrier has to be 0.7 eV lower to count, and one with a carrier trapped elsewhere 0.5 eV. Charges that weren't tried can be lower, as the film itself can trap further carriers. A bond is any contact within 0.45 Å of the covalent radii's sum that no third atom bridges at over 80°. Formation energies have the Fermi level at the method's own valence edge, and exchange atoms with H₂ molecules. They leave out what the glass itself gained, where undoing the defect shows a gain.", "charges_tried": ["+1", "0", "−1"], "sites": 12, "levels": [{"charges": "+1/0", "above_valence_edge_in_hse06_ev": {"mean": 2.73, "standard_deviation": 0.3, "sites": 12}, "below_conduction_edge_in_hse06_ev": {"mean": 1.48, "standard_deviation": 0.26, "sites": 12}, "above_valence_edge_by_site_in_hse06_ev": [3.15, 3.19, 2.65, 2.38, 2.14, 2.81, 2.65, 3.02, 2.76, 2.66, 2.63, 2.74], "above_valence_edge_where_all_carriers_are_on_or_beside_the_defect_in_hse06_ev": {"mean": 2.48, "standard_deviation": 0.3, "sites": 3}, "above_valence_edge_in_r2scan_ev": {"mean": 1.99, "standard_deviation": 0.32, "sites": 12}, "notes_on_hse06": ["At 9 of the 12 sites a carrier lies mainly on the film's atoms beyond the defect's first neighbours at charge 0, in a trap that the film has anyway or that the defect made.", "At 2 of the 12 sites the spin changes on the atoms beside the H, and hardly on the H itself."]}, {"charges": "0/−1", "above_valence_edge_in_hse06_ev": {"mean": 1.97, "standard_deviation": 0.78, "sites": 12}, "below_conduction_edge_in_hse06_ev": {"mean": 2.24, "standard_deviation": 0.81, "sites": 12}, "above_valence_edge_by_site_in_hse06_ev": [2.17, 2.16, 0.81, 2.28, 0.94, 2.83, 2.64, 1.41, 3.27, 1.13, 1.72, 2.26], "above_valence_edge_where_all_carriers_are_on_or_beside_the_defect_in_hse06_ev": {"mean": 1.03, "standard_deviation": 0.13, "sites": 2}, "above_valence_edge_in_r2scan_ev": {"mean": 1.4, "standard_deviation": 0.77, "sites": 12}, "notes_on_hse06": ["At 7 of the 12 sites a carrier lies mainly on the film's atoms beyond the defect's first neighbours at charge 0, in a trap that the film has anyway or that the defect made.", "At 2 of the 12 sites a carrier lies mainly on the film's atoms beyond the defect's first neighbours at charge 0 and −1, in a trap that the film has anyway or that the defect made.", "At 1 of the 12 sites the spin changes on the atoms beside the H, and hardly on the H itself.", "At 1 of the 12 sites a carrier lies mainly on the film's atoms beyond the defect's first neighbours at charge −1, in a trap that the film has anyway or that the defect made."]}, {"charges": "+1/−1", "above_valence_edge_in_hse06_ev": {"mean": 2.35, "standard_deviation": 0.45, "sites": 12}, "below_conduction_edge_in_hse06_ev": {"mean": 1.86, "standard_deviation": 0.47, "sites": 12}, "above_valence_edge_by_site_in_hse06_ev": [2.66, 2.67, 1.73, 2.33, 1.54, 2.82, 2.64, 2.22, 3.01, 1.89, 2.17, 2.5], "above_valence_edge_where_all_carriers_are_on_or_beside_the_defect_in_hse06_ev": {"mean": 2.24, "standard_deviation": 0.45, "sites": 9}, "above_valence_edge_in_r2scan_ev": {"mean": 1.69, "standard_deviation": 0.46, "sites": 12}, "notes_on_hse06": ["At 3 of the 12 sites a carrier lies mainly on the film's atoms beyond the defect's first neighbours at charge −1, in a trap that the film has anyway or that the defect made."]}], "vertical_levels": [{"from_charge": "0", "to_charge": "+1", "above_valence_edge_in_hse06_ev": {"mean": 0.14, "standard_deviation": 0.09, "sites": 2}, "below_conduction_edge_in_hse06_ev": {"mean": 4.14, "standard_deviation": 0.12, "sites": 2}, "above_valence_edge_by_site_in_hse06_ev": [null, null, null, null, null, null, 0.21, null, null, 0.08, null, null], "notes_on_hse06": ["At 10 of the 12 sites there is no value, as a carrier lay away from the defect, the orbital nearest the gap wasn't the defect's, the changed state wasn't found on it, or a calculation failed. The mean leaves such sites out."]}, {"from_charge": "0", "to_charge": "−1", "above_valence_edge_in_hse06_ev": {"mean": 3.12, "standard_deviation": 0.85, "sites": 3}, "below_conduction_edge_in_hse06_ev": {"mean": 1.11, "standard_deviation": 0.72, "sites": 3}, "above_valence_edge_by_site_in_hse06_ev": [null, null, null, null, 2.16, null, 3.8, null, null, 3.39, null, null], "notes_on_hse06": ["At 9 of the 12 sites there is no value, as a carrier lay away from the defect, the orbital nearest the gap wasn't the defect's, the changed state wasn't found on it, or a calculation failed. The mean leaves such sites out."]}, {"from_charge": "−1", "to_charge": "0", "above_valence_edge_in_hse06_ev": {"mean": 0.01, "sites": 1}, "below_conduction_edge_in_hse06_ev": {"mean": 3.91, "sites": 1}, "above_valence_edge_by_site_in_hse06_ev": [null, null, null, null, null, 0.01, null, null, null, null, null, null], "notes_on_hse06": ["At 11 of the 12 sites there is no value, as a carrier lay away from the defect, the orbital nearest the gap wasn't the defect's, the changed state wasn't found on it, or a calculation failed. The mean leaves such sites out."]}], "u_by_charge_in_hse06_ev": {"0": {"mean": -1.37, "standard_deviation": 0.23, "sites": 2}}, "states_in_hse06": [{"charge": "+1", "sites_by_where_its_carriers_lie": {"on or beside the defect": 12}, "sites_where_it_is_the_lowest_of_the_charges_tried_somewhere_in_the_gap": 12, "sites_by_unpaired_electrons": {"0": 12}, "bonds_of_the_added_H": {"N": {"mean_number": 1.0, "mean_length_angstrom": 1.02}}, "formation_energy_in_hse06_ev": {"mean": -1.98, "standard_deviation": 0.56, "sites": 12}, "formation_energy_in_r2scan_ev": {"mean": -1.27, "standard_deviation": 0.54, "sites": 12}}, {"charge": "0", "sites_by_where_its_carriers_lie": {"some trapped elsewhere in the film": 9, "on or beside the defect": 3}, "sites_where_it_is_the_lowest_of_the_charges_tried_somewhere_in_the_gap": 2, "sites_by_unpaired_electrons": {"1": 12}, "sites_by_element_with_most_spin": {"Si": 11, "N": 1}, "the_guests_spin_and_bonds_are_of": "the 3 of these sites with no carrier elsewhere", "spin_on_the_added_H_where_the_state_has_unpaired_electrons": {"mean": 0.07, "standard_deviation": 0.11, "sites": 3}, "bonds_of_the_added_H": {"N": {"mean_number": 1.0, "mean_length_angstrom": 1.02}}, "formation_energy_in_hse06_ev": {"mean": 0.75, "standard_deviation": 0.57, "sites": 12}, "formation_energy_in_r2scan_ev": {"mean": 0.72, "standard_deviation": 0.55, "sites": 12}}, {"charge": "−1", "sites_by_where_its_carriers_lie": {"on or beside the defect": 9, "some trapped elsewhere in the film": 3}, "sites_where_it_is_the_lowest_of_the_charges_tried_somewhere_in_the_gap": 12, "sites_by_unpaired_electrons": {"0": 12}, "the_guests_spin_and_bonds_are_of": "the 9 of these sites with no carrier elsewhere", "bonds_of_the_added_H": {"Si": {"mean_number": 0.9, "mean_length_angstrom": 1.46}, "N": {"mean_number": 0.1, "mean_length_angstrom": 1.02}}, "formation_energy_in_hse06_ev": {"mean": 2.72, "standard_deviation": 0.64, "sites": 12}, "formation_energy_in_r2scan_ev": {"mean": 2.12, "standard_deviation": 0.68, "sites": 12}}], "film": {"cells": 6, "atoms_in_a_cell": {"N": 64, "Si": 48}, "atoms_of_all_its_cells_by_number_of_bonds_in_r2scan": {"N": {"2": 9, "3": 355, "4": 20}, "Si": {"4": 277, "5": 11}}, "density_in_r2scan_rvv10_g_per_cm3": 3.07, "static_dielectric_constant_in_r2scan": 8.51, "electronic_dielectric_constant_in_r2scan": 4.21, "gap_in_hse06_ev": 4.21, "gap_in_r2scan_ev": 3.29, "cells_found_to_trap_one_hole_stably_with_nothing_added_in_hse06": "6 of 6", "level_of_that_hole_above_valence_edge_in_hse06_ev": {"mean": 0.37, "standard_deviation": 0.08, "sites": 6}, "cells_found_to_trap_one_electron_stably_with_nothing_added_in_hse06": "6 of 6", "level_of_that_electron_above_valence_edge_in_hse06_ev": {"mean": 3.05, "standard_deviation": 0.23, "sites": 6}}, "run_times": ["a batch of r²SCAN relaxations in our DFT code, 210 runs (112 to 113 atoms): 10 to 527 s each on 16 vCPUs (AMD EPYC).", "a batch of HSE06 relaxations in our DFT code, 56 runs (2 to 113 atoms): 13 to 392 s each on 16 vCPUs (AMD EPYC).", "a batch of HSE06 single points in our DFT code, 4 runs (113 atoms): 50 to 82 s each on 16 vCPUs (AMD EPYC)."]}